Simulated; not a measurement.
{"formula": "AgBiSnS3", "space_group": "P2_1/m", "property": "Mössbauer parameters", "of": {"nucleus": "119Sn"}, "method": {"name": "r²SCAN+rVV10", "program": "dft", "known_error": "In our tests its isomer shifts missed 27 measured ones by 0.12 mm/s on average, and its splittings were typically a quarter off, and too large for tin(II)."}, "notes": ["The parameters are for atoms at rest. Velocities are for the γ ray of 23.87 keV. The splitting has the sign of eQVzz, for the excited level's tabulated quadrupole moment Q of −132 mb (Stone, IAEA, INDC(NDS)-0833, 2021).", "The isomer shift is against CaSnO₃ or SnO₂, from the density at the nucleus by a straight line that is fitted to the measured shifts of 27 sites. How well it ranks similar crystals hasn't been tested.", "Spin–orbit coupling is left out, which can move the gradients at and beside Bi and Sn. In our tests it moved some heavy elements' by next to nothing, and Bi's in Bi₂Se₃ by over half.", "The remaining notes are on the crystal's structure and ground state.", "r²SCAN+rVV10 puts Cu's and Ag's filled d levels too high, so such a compound's gap is typically 0.6 to 1.1 eV too narrow, and can close.", "With spin–orbit coupling a gap in r²SCAN+rVV10 is usually too narrow, so it needn't be nearer the real one than the gap without."], "values": {"sites": {"Sn": {"isomer_shift_mm_per_s": 3.76, "quadrupole_splitting_mm_per_s": -0.51, "Vzz_1e21_V_per_m2": 6.09, "asymmetry": 0.17, "Vzz_axis": "at 80° to its shortest bond (to S)"}}}, "structure": {"cell": {"a": 8.825, "b": 3.921, "c": 8.514, "beta": 98.43}, "sites": [["Ag", "2e", 0.1026, 0.25, 0.0695], ["Bi", "2e", 0.6408, 0.25, 0.6802], ["Sn", "2e", 0.7696, 0.25, 0.2168], ["S", "2e", 0.336, 0.25, 0.581], ["S", "2e", 0.3904, 0.25, 0.1118], ["S", "2e", 0.9998, 0.25, 0.7562]], "relaxed_in": "r²SCAN+rVV10", "starting_structure": "a calculated one from the Alexandria database"}, "ground_state": {"method": "r²SCAN+rVV10", "program": "dft", "energy_above_hull_meV_per_atom": 111, "magnetic_order": "none"}, "notes_on_the_results": {"notes": ["By Löwdin's projections, Sn's valence shell holds 1.89 s and 1.63 p electrons, of which the p orbital along the axis of Vzz holds 0.52 electrons, and the two across it 0.55 each on average. These counts move charge from anions to cations, so they compare only between sites with like neighbours, and to about 0.03 electron. In our tests an imbalance of under 0.2 electron followed the gradient poorly. In a few test crystals an s electron was worth about +3.6 mm/s of shift, and a p electron −0.4."]}, "run_times": {"this_property": ["r²SCAN+rVV10 single point with electric field gradients (12 atoms, 150 k-points): 10 s on 16 vCPUs (AMD EPYC).", "r²SCAN+rVV10 single point (12 atoms, 150 k-points): 12 s on 16 vCPUs (AMD EPYC).", "Together these used 5.9 vCPU-minutes."]}}